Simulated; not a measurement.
{"formula": "Sr2CdZnO2Se2", "space_group": "P3m1", "property": "relaxed structure and formation energy", "method": {"name": "r²SCAN", "program": "dft", "known_error": "On compounds other than oxides and halides in our tests, it missed measured formation enthalpies by 0.06 eV per atom and volumes by 1.6% on average. Its competing phases and elements may have used any of our builds. Put on one zero, their energies agreed within 0.13 meV per atom in nine of ten, but about one magnetic run in fifty ended in another state."}, "notes": ["A learned potential took the relaxation's first steps, and DFT finished it. No distortion of lower symmetry was looked for, except any that an order of spins or orbitals brings, so the crystal may be unstable against one.", "The hull is built from a list of measured and predicted phases of these elements, in the same method. Most of those were relaxed by a learned potential and then loosely by DFT, which in a few left the potential's cell as it was.", "A label such as Sr1 counts that element's sites, in the structure's order.", "Our list of phases has no other structure of this formula, so none was compared.", "The gap of an oxide of Zn, Cd, In or tetravalent Sn in r²SCAN is often half the real one."], "structure": {"cell": {"a": 4.071, "c": 12.198}, "sites": [["Sr", "1a", 0, 0, 0], ["Sr", "1b", "1/3", "2/3", 0.479], ["Cd", "1c", "2/3", "1/3", 0.7105], ["Zn", "1c", "2/3", "1/3", 0.21], ["O", "1c", "2/3", "1/3", 0.0558], ["O", "1c", "2/3", "1/3", 0.5362], ["Se", "1a", 0, 0, 0.2856], ["Se", "1b", "1/3", "2/3", 0.8091]], "relaxed_in": "r²SCAN", "before_relaxation": {"source": "a calculated one from the Open Quantum Materials Database", "space_group": "P3m1", "cell": {"a": 4.071, "c": 12.287}, "sites": [["Sr", "1a", 0, 0, 0], ["Sr", "1b", "1/3", "2/3", 0.4789], ["Cd", "1c", "2/3", "1/3", 0.7114], ["Zn", "1c", "2/3", "1/3", 0.2111], ["O", "1c", "2/3", "1/3", 0.0555], ["O", "1c", "2/3", "1/3", 0.536], ["Se", "1a", 0, 0, 0.2877], ["Se", "1b", "1/3", "2/3", 0.8116]]}}, "values": {"formation_energy_eV_per_atom": -1.934, "energy_above_hull_meV_per_atom": 13, "cohesive_energy_eV_per_atom": 4.04, "band_gap_eV": 2.12, "gap_is_direct": true, "least_direct_gap_eV": 2.12, "density_g_per_cm3": 5.15, "volume_Å3_per_atom": 21.88, "magnetic_order": "none", "dimensions_of_bonding": 3, "is_polar": true, "nearest_neighbours_Å": {"Zn–O": 1.88, "Cd–O": 2.13, "Sr–O": 2.45, "Zn–Se": 2.52, "Cd–Se": 2.64}, "neighbours": {"Sr1 and Sr2": "3 O at 2.45 Å and 3 Se at 3.31 to 3.33 Å [more Se from 3.48 Å]", "Cd": "1 O at 2.13 Å and 3 Se at 2.64 Å [CdOSe₃ tetrahedron, angles 101 to 117°]", "Zn": "1 O at 1.88 Å and 3 Se at 2.52 Å [ZnOSe₃ tetrahedron]", "O1": "1 Zn at 1.88 Å and 3 Sr at 2.45 Å", "O2": "1 Cd at 2.13 Å and 3 Sr at 2.45 Å", "Se1": "3 Zn at 2.52 Å and 3 Sr at 3.33 Å", "Se2": "3 Cd at 2.64 Å and 3 Sr at 3.31 Å"}, "shortest_distances_of_other_pairs_Å": {"Sr–Zn": 3.48, "Sr–Cd": 3.67}, "lowest_mixture_of_other_formulas": [{"formula": "SrZnO2", "space_group": "Pnma", "share_of_atoms": 0.5, "formation_energy_eV_per_atom": -2.323, "structure_is_from": "the Materials Project"}, {"formula": "CdSe", "space_group": "P6_3mc", "share_of_atoms": 0.25, "formation_energy_eV_per_atom": -0.765, "structure_is_from": "the Materials Project"}, {"formula": "SrSe", "space_group": "Fm-3m", "share_of_atoms": 0.25, "formation_energy_eV_per_atom": -2.376, "structure_is_from": "the Materials Project"}], "energy_above_that_mixture_meV_per_atom": 13}, "notes_on_the_results": {"notes": ["Through its 3 O and 3 Se, Sr1 shares edges with 6 Sr and 3 Cd, and corners with 3 Cd and 3 Zn. Through its 3 O and 3 Se, Sr2 shares edges with 6 Sr and 3 Zn, and corners with 3 Cd and 3 Zn. Through its 1 O and 3 Se, Cd shares edges with 3 Sr, and corners with 6 Sr and 6 Cd (Cd–Se–Cd 101°). Through its 1 O and 3 Se, Zn shares edges with 3 Sr, and corners with 6 Sr and 6 Zn (Zn–Se–Zn 107°).", "The formation energy is relative to fcc Sr (ferromagnetic in r²SCAN, unlike the real metal; the moments lower that metal by about 8 meV per Sr atom), hcp Cd, hcp Zn, O₂ molecules and trigonal Se.", "No moments survive from a start with parallel spins.", "The band gap is direct, at Γ."]}, "run_times": {"relaxation_and_ground_state": ["The learned potential PET-MAD, first guess at the structure, which DFT may not use (8 atoms): 17 s on 4 vCPUs (AMD EPYC).", "r²SCAN single point, 2 runs (8 atoms): 16 s (225 k-points) and 18 s (72 k-points, spin-polarised) on 4 vCPUs (Intel Xeon).", "r²SCAN relaxation (8 atoms, 72 k-points, 5 steps): 17 s on 4 vCPUs (Intel Xeon).", "r²SCAN single point with band energies, 2 runs (8 atoms, 72 k-points): 7 s (bands at 4 k-points) and 11 s (bands at 57 k-points) on 4 vCPUs (AMD EPYC).", "Together these used 5.7 vCPU-minutes."]}}